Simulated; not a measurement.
{"formula": "MoO3", "space_group": "Pnma", "property": "the gap and the moments in a hybrid functional", "method": {"name": "a hybrid functional, starting from the crystal as relaxed in r²SCAN+rVV10", "program": "dft", "settings": {"hybrid": "r2SCANh"}, "run_in": "r²SCANh", "as_run": ["The DFT code calculated the crystal as relaxed in r²SCAN+rVV10, with no atom moved, in r²SCANh, which has 10% exact exchange at every range, with the rest of exchange and correlation from r²SCAN."], "in_general": "Bands and any moments are made self-consistent in the hybrid from the ground state's magnetic order, with atoms held and without spin–orbit coupling. The less a crystal screens, the more exact exchange it needs. In our tests against 125 nonmagnetic solids' measured gaps, HSE06 was mostly nearer where PBE0 gave under 5 eV, which averaged 0.5 too wide. PBE0 was nearer above. Beyond 6.5 eV both fell short. The DFT code gives the levels and the moments, and our own scripts find the band edges among them."}, "notes": ["The DFT code calculated the crystal as relaxed in r²SCAN+rVV10, with no atom moved, in r²SCANh, which has 10% exact exchange at every range, with the rest of exchange and correlation from r²SCAN."], "structure": {"cell": {"a": 13.766, "b": 3.677, "c": 3.907}, "sites": [["Mo", "4c", 0.105, 0.25, 0.0779], ["O", "4c", 0.0889, 0.25, 0.5205], ["O", "4c", 0.2256, 0.25, 0.0345], ["O", "4c", 0.4338, 0.25, 0.4999]], "relaxed_in": "r²SCAN+rVV10", "starting_structure": "a measured one from the Crystallography Open Database"}, "values": {"band_gap_by_r²SCANh_in_eV": 3.08}, "notes_on_the_results": {"notes": ["Band gap (r²SCANh): 3.08 eV, indirect, from the zone-boundary point k = (0, 0.5, 0.5) to Γ. The least direct gap is 4.00 eV, at Γ. r²SCAN+rVV10's own gap is 2.32 eV, and its least direct gap is 3.19 eV. Here k is in the reciprocal axes of the conventional cell."]}, "run_times": {"this_calculation": ["r²SCANh single point with band energies (16 atoms, 50 k-points, bands at 5 k-points): 63 s on 16 vCPUs (Intel Xeon)."]}}